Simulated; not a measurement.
{"formula": "TiCrP", "space_group": "P-62m", "property": "electric field gradients and quadrupole couplings", "method": {"name": "r²SCAN", "program": "dft", "known_error": "In our tests on 74 crystals, none a known magnet or with a U, 83 quadrupole couplings lay typically 10% from the measured ones, but small ones can be far off, and in four salts with nearly degenerate d orbitals Fe's Mössbauer splittings were mostly 1.6 to 3 times too large."}, "notes": ["The gradients are for atoms at rest. Vzz is the tensor's principal value of largest size. A coupling is the size of eQVzz/h, for the isotope's tabulated quadrupole moment Q (Stone, IAEA, INDC(NDS)-0833, 2021). A site's number counts its element's sites in the structure's order.", "The gradients are those of the magnetic state, whose order, uneven filling of the orbitals or slight distortion can give a site a gradient or an asymmetry that the structure's symmetry forbids. Where it makes a site's atoms differ, the largest is given. An NQR line leaves out the hyperfine field of that order, which would split it."], "caution": "Some of these results are doubtful; see the notes after them.", "values": {"sites": {"Ti": {"Vzz_1e21_V_per_m2": 2.28, "asymmetry": 0.73, "Vzz_axis": "at right angles to c", "isotope": "49Ti", "quadrupole_coupling_size_MHz": 13.6, "highest_NQR_line_MHz": 2.76}, "Cr": {"Vzz_1e21_V_per_m2": 2.99, "asymmetry": 0.13, "isotope": "53Cr", "quadrupole_coupling_size_MHz": 10.8, "highest_NQR_line_MHz": 5.43}, "P1": {"Vzz_1e21_V_per_m2": -1.11, "asymmetry": 0.0}, "P2": {"Vzz_1e21_V_per_m2": -0.44, "asymmetry": 0.0}}}, "structure": {"cell": {"a": 6.378, "c": 3.235}, "sites": [["Ti", "3f", 0.4048, 0, 0], ["Cr", "3g", 0.7466, 0, 0.5], ["P", "1a", 0, 0, 0], ["P", "2d", "1/3", "2/3", 0.5]], "relaxed_in": "r²SCAN", "starting_structure": "a measured one from the Crystallography Open Database"}, "ground_state": {"method": "r²SCAN", "program": "dft", "energy_above_hull_meV_per_atom": 0, "magnetic_order": "ferromagnetic"}, "notes_on_the_results": {"notes": ["At Cr, P1 and P2, a coarser mesh of k-points may change the gradient by up to a quarter, or by 0.04 × 10²¹ V/m² where it is small.", "The remaining notes are on the crystal's structure and ground state.", "Learned potentials relaxed some other structures of this formula and put them higher, and DFT didn't calculate them, so one may still be lower.", "DFT often gives a metal weak moments that the real one lacks, so this one's may not be real."]}, "run_times": {"this_property": ["r²SCAN single point with electric field gradients, 2 runs (9 atoms, spin-polarised): 27 s (2,000 k-points) and 47 s (4,225 k-points) on 16 vCPUs (AMD EPYC)."]}}